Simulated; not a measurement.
{"material": "amorphous SiO₂/largely crystalline HfO₂ with an oxide layer of 75% Be and 25% Sc", "family": "dipole layers between amorphous silica and largely crystalline hafnia", "design": {"dopant": "Sc", "codopant": "Be", "share": 75}, "added_cations_1e14_per_cm2": {"Be": 5.44, "Sc": 1.81}, "method": "Learned potentials made this structure. NEP89 quenched the two films, and PET-MAD relaxed them, and then, with every mass set to 25 u, melted the middle of the stack at 5000 K, held it at 3200 K for 4.5 ps, cooled it to 1400 K in 9 ps and then to 100 K, and relaxed it. r²SCAN at 500 eV (PAW, Γ point, dipole correction) then relaxed it for up to 12 steps, towards 0.12 eV/Å. Atoms tagged 0 stayed where the potentials put them, and those tagged 2 moved as one body. The undoped stacks' and crystalline oxides' values were calculated beforehand in the DFT code, with the same PAW files. A threshold shift is the vacuum step of a blank, which is the same stack with a layer of HfO₂, less this stack's.", "check_against_measurements": "This method missed its check: for six elements, differences between mean shifts were 0.32 V off, where 0.25 was allowed and predicting no change gives 0.44. That supports a large change's direction, and not its size. The other quantities are unchecked. No measured shift was compared for Be. Measured with Sc alone, in other stacks: −0.05 V for a whole film of its oxide, with fixed charge taken out (Adachi et al., ECS Transactions 11(4), 157, 2007).", "limits": "There is no silicon channel, gate metal or fixed charge, and the layer was put at the interface by hand. The potentials have no explicit long-range electrostatics. PET-MAD's energies favour large dipoles more than r²SCAN's do, so it probably exaggerates differences between layers. The slab's free faces can set its gap. The melt's height is fixed by an assumed volume for each oxide, which the added thickness mostly repeats.", "note": "This is one small glass. Its step scatters from glass to glass by 0.6 to 1.2 V, depending on the layer, so only the mean of many is a prediction. A state's shares are as the DFT code divides it among the atoms, and another division would give other shares.", "zero_of_the_shifts": "The blank only adds HfO₂ to HfO₂, which should shift nothing, yet its vacuum step lies 0.26 ± 0.05 V from that of the stack with no layer, for an unknown cause. So the zero of these shifts is unsure by about that much, and those from the blank were mostly more negative than the measured ones.", "threshold_shift_of_all_cells_V": {"mean": 0.051, "standard_error": 0.065, "cells": 128, "mean_from_the_stack_with_no_layer": 0.316}, "r2SCAN": {"vacuum_step_hafnia_less_silica_eV": -1.232, "slab_gap_eV": 4.236, "highest_filled_state_shares": {"Si": 0.0, "O": 0.95, "Hf": 0.03, "Sc": 0.01, "Be": 0.01}, "lowest_empty_state_shares": {"Si": 0.0, "O": 0.39, "Hf": 0.6, "Sc": 0.0, "Be": 0.0}, "threshold_shift_V": -0.296, "largest_force_left_eV_per_angstrom": 0.106, "dopants": {"Be": {"effective_coordination_number": 3.04, "oxygen_bond_angstrom": 1.561, "share_of_its_oxygens_on_Si": 0.27, "share_of_its_oxygens_on_Hf": 0.8}, "Sc": {"effective_coordination_number": 4.09, "oxygen_bond_angstrom": 2.014, "share_of_its_oxygens_on_Si": 0.0, "share_of_its_oxygens_on_Hf": 0.88}}, "Si_O_Si_bridges": 45, "oxygens_on_one_Si": 6, "O_O_bonds": 0}, "structure_from_the_learned_potentials": {"cell_angstrom": [10.5, 10.5, 28.0], "elements": "Si O O O O O O O O O Si O Si O O Si Si Si O O O O Si O O O O O Si O O Si O O O Si Si O O O O O O O O Si O Si O O Si Si Si O Si Si Si Si O O Si O O Si O O O Si O O Si O O O Hf Hf Hf O O Hf Hf O O O O Hf O O O Hf O O Hf O O O Hf O O Hf Hf Hf O Hf O O O O Hf O Hf O O O Hf Hf O O O O Hf O Hf O Hf O O O O Hf O O O O O O O Hf O O O O Hf Hf O Sc Sc Be O Be O O O O O Be Be Be Be O O", "tags": "10111111100010110000100100100100111111000100100010111111100011001100011121121111111122221112121212122121122122222111212221212212122211211121122211111111111111111", "positions_angstrom": [[6.725, 4.396, 11.68], [1.604, 3.578, 8.689], [9.06, 1.572, 9.751], [10.238, 3.695, 10.497], [7.668, 5.651, 12.05], [8.031, 9.818, 10.043], [6.314, 0.132, 12.239], [5.861, 4.657, 10.331], [5.585, 9.051, 10.461], [5.848, 6.997, 9.052], [1.526, 3.075, 7.156], [8.261, 9.441, 5.424], [9.195, 2.565, 11.036], [1.726, 1.472, 7.09], [9.892, 6.932, 12.026], [0.56, 8.071, 11.901], [8.939, 3.014, 6.071], [4.393, 4.19, 7.098], [9.164, 0.213, 7.548], [5.529, 4.785, 6.039], [1.6, 0.357, 10.359], [5.599, 0.946, 6.253], [9.341, 0.075, 5.93], [0.192, 9.335, 12.789], [7.541, 5.536, 7.609], [2.897, 3.779, 6.492], [0.407, 5.697, 15.555], [0.413, 10.182, 5.668], [8.28, 0.438, 8.868], [4.656, 9.034, 13.495], [4.138, 5.215, 8.33], [7.196, 8.347, 6.057], [1.791, 5.16, 10.869], [7.615, 8.271, 12.016], [0.567, 8.454, 10.295], [4.868, 0.078, 13.143], [1.619, 9.419, 9.56], [5.785, 4.244, 13.007], [1.435, 9.415, 7.908], [3.192, 10.084, 6.02], [8.231, 4.339, 5.367], [9.832, 2.086, 12.415], [5.116, 2.912, 7.793], [6.744, 0.899, 8.583], [8.366, 6.839, 9.824], [7.1, 5.345, 6.049], [7.702, 2.66, 7.094], [7.386, 6.855, 8.553], [3.093, 8.852, 9.932], [7.171, 6.848, 5.369], [1.335, 3.736, 10.281], [4.922, 5.797, 9.637], [2.81, 1.164, 11.144], [7.696, 3.147, 11.386], [4.379, 9.816, 9.782], [8.397, 6.942, 11.446], [6.927, 9.514, 11.212], [1.708, 10.411, 6.652], [7.702, 8.119, 7.586], [9.097, 1.572, 5.279], [4.703, 4.945, 14.015], [3.334, 5.188, 13.127], [4.488, 10.1, 8.249], [6.295, 1.896, 7.391], [1.966, 7.326, 12.309], [3.425, 0.712, 12.603], [5.653, 8.899, 6.074], [4.717, 10.113, 6.64], [10.487, 3.394, 6.582], [2.276, 2.683, 11.116], [2.777, 6.013, 11.811], [4.025, 6.377, 10.84], [4.698, 5.994, 22.721], [1.199, 5.67, 18.964], [4.936, 5.885, 16.872], [6.137, 9.498, 21.194], [10.23, 2.372, 17.138], [3.917, 7.293, 18.162], [8.85, 2.457, 18.695], [7.414, 0.942, 18.458], [10.45, 6.222, 17.536], [9.355, 4.364, 17.094], [6.282, 2.62, 19.0], [8.927, 5.952, 18.954], [2.256, 5.996, 22.67], [0.886, 2.497, 21.189], [9.949, 9.496, 22.721], [5.022, 0.747, 20.903], [6.359, 5.942, 19.153], [5.239, 2.818, 17.097], [9.103, 7.896, 17.426], [10.271, 7.747, 20.906], [5.118, 9.149, 17.298], [5.023, 7.746, 20.907], [5.038, 6.437, 14.676], [10.272, 4.247, 20.905], [0.025, 9.461, 17.057], [2.256, 2.497, 22.662], [6.374, 7.437, 17.065], [8.803, 4.245, 22.298], [6.14, 2.496, 21.199], [7.794, 4.254, 18.567], [9.949, 5.996, 22.721], [7.57, 7.471, 18.726], [6.628, 9.368, 15.655], [5.022, 4.245, 20.907], [2.298, 0.744, 20.707], [8.094, 6.09, 14.961], [0.888, 5.997, 21.195], [2.256, 9.5, 22.668], [3.55, 4.244, 22.295], [7.507, 2.499, 22.677], [7.55, 4.242, 20.714], [9.81, 2.593, 15.129], [2.407, 3.989, 18.544], [7.1, 0.702, 15.198], [7.55, 0.752, 20.714], [7.224, 2.186, 16.518], [7.549, 7.746, 20.713], [4.697, 9.496, 22.718], [3.55, 0.745, 22.292], [9.741, 8.926, 15.231], [6.137, 5.995, 21.197], [3.616, 9.609, 18.762], [3.551, 7.745, 22.296], [7.507, 9.5, 22.668], [6.647, 9.412, 18.951], [2.3, 4.248, 20.708], [1.261, 7.835, 17.126], [8.802, 7.746, 22.297], [9.951, 2.495, 22.718], [10.271, 0.746, 20.903], [5.597, 0.634, 17.29], [0.803, 9.697, 19.046], [4.698, 2.494, 22.721], [4.278, 4.422, 18.111], [2.885, 5.892, 16.352], [2.266, 0.637, 18.616], [7.507, 5.997, 22.669], [8.941, 0.322, 17.268], [8.753, 0.435, 14.079], [2.3, 7.746, 20.712], [0.887, 9.496, 21.193], [8.803, 0.746, 22.297], [1.419, 3.716, 16.806], [8.013, 7.874, 15.54], [9.318, 4.653, 15.041], [9.766, 9.707, 13.904], [4.147, 0.848, 10.281], [4.465, 7.985, 14.543], [6.516, 4.543, 17.038], [5.361, 1.06, 14.361], [1.078, 0.717, 16.895], [1.082, 2.417, 19.044], [3.825, 8.393, 15.934], [1.741, 4.992, 15.913], [3.273, 8.121, 19.291], [2.759, 7.423, 16.792], [9.584, 1.735, 13.833], [4.602, 4.03, 15.387], [3.483, 2.122, 17.998]]}, "structure_after_r2SCAN": {"cell_angstrom": [10.5, 10.5, 28.0], "elements": "Si O O O O O O O O O Si O Si O O Si Si Si O O O O Si O O O O O Si O O Si O O O Si Si O O O O O O O O Si O Si O O Si Si Si O Si Si Si Si O O Si O O Si O O O Si O O Si O O O Hf Hf Hf O O Hf Hf O O O O Hf O O O Hf O O Hf O O O Hf O O Hf Hf Hf O Hf O O O O Hf O Hf O O O Hf Hf O O O O Hf O Hf O Hf O O O O Hf O O O O O O O Hf O O O O Hf Hf O Sc Sc Be O Be O O O O O Be Be Be Be O O", "tags": "10111111100010110000100100100100111111000100100010111111100011001100011121121111111122221112121212122121122122222111212221212212122211211121122211111111111111111", "positions_angstrom": [[6.705, 4.31, 11.531], [1.604, 3.578, 8.689], [9.127, 1.585, 9.65], [10.169, 3.765, 10.43], [7.603, 5.585, 11.942], [8.021, 9.904, 10.146], [6.221, -0.012, 12.474], [5.897, 4.603, 10.168], [5.585, 9.135, 10.484], [5.848, 6.997, 9.052], [1.526, 3.075, 7.156], [8.261, 9.441, 5.424], [9.182, 2.575, 10.925], [1.726, 1.472, 7.09], [9.867, 6.862, 12.002], [0.612, 7.914, 11.816], [8.939, 3.014, 6.071], [4.393, 4.19, 7.098], [9.164, 0.213, 7.548], [5.529, 4.785, 6.039], [1.487, 0.251, 10.305], [5.599, 0.946, 6.253], [9.341, 0.075, 5.93], [0.348, 9.248, 12.624], [7.541, 5.536, 7.609], [2.897, 3.779, 6.492], [0.492, 5.214, 15.197], [0.413, 10.182, 5.668], [8.28, 0.438, 8.868], [4.428, 8.778, 13.32], [4.138, 5.215, 8.33], [7.196, 8.347, 6.057], [1.79, 5.122, 10.775], [7.585, 8.202, 12.017], [0.629, 8.234, 10.198], [4.544, -0.145, 13.192], [1.611, 9.314, 9.53], [5.727, 4.024, 12.779], [1.435, 9.415, 7.908], [3.192, 10.084, 6.02], [8.231, 4.339, 5.367], [9.806, 2.134, 12.32], [5.116, 2.912, 7.793], [6.744, 0.899, 8.583], [8.388, 6.862, 9.799], [7.1, 5.345, 6.049], [7.702, 2.66, 7.094], [7.386, 6.855, 8.553], [3.108, 8.824, 9.928], [7.171, 6.848, 5.369], [1.271, 3.71, 10.252], [4.935, 5.78, 9.61], [2.644, 1.077, 11.117], [7.659, 3.058, 11.24], [4.353, 9.838, 9.782], [8.377, 6.882, 11.416], [6.916, 9.504, 11.285], [1.708, 10.411, 6.652], [7.702, 8.119, 7.586], [9.097, 1.572, 5.279], [4.665, 4.678, 13.826], [3.264, 4.928, 13.0], [4.488, 10.1, 8.249], [6.295, 1.896, 7.391], [1.981, 7.169, 12.301], [3.186, 0.538, 12.572], [5.653, 8.899, 6.074], [4.717, 10.113, 6.64], [10.487, 3.394, 6.582], [2.095, 2.59, 11.118], [2.787, 5.881, 11.763], [4.068, 6.298, 10.86], [4.731, 5.51, 22.372], [1.209, 5.2, 18.632], [5.01, 5.388, 16.686], [6.17, 9.013, 20.845], [10.287, 1.866, 16.884], [3.955, 6.8, 17.897], [8.847, 2.0, 18.358], [7.432, 0.445, 18.102], [10.474, 5.743, 17.186], [9.408, 3.877, 16.776], [6.324, 2.151, 18.643], [8.95, 5.484, 18.605], [2.289, 5.512, 22.321], [0.919, 2.013, 20.84], [9.981, 9.012, 22.372], [5.055, 0.263, 20.554], [6.366, 5.476, 18.769], [5.232, 2.27, 16.726], [9.141, 7.438, 17.08], [10.304, 7.262, 20.557], [5.133, 8.713, 17.058], [5.056, 7.261, 20.558], [5.054, 6.159, 14.436], [10.305, 3.763, 20.556], [0.078, 9.0, 16.727], [2.289, 2.013, 22.313], [6.419, 7.012, 16.722], [8.835, 3.761, 21.949], [6.172, 2.012, 20.85], [7.822, 3.772, 18.221], [9.981, 5.512, 22.372], [7.619, 7.002, 18.375], [6.655, 9.031, 15.338], [5.055, 3.761, 20.558], [2.331, 0.26, 20.358], [8.222, 5.633, 14.751], [0.92, 5.513, 20.846], [2.289, 9.016, 22.318], [3.583, 3.76, 21.946], [7.54, 2.015, 22.328], [7.583, 3.758, 20.365], [9.848, 2.087, 14.922], [2.441, 3.525, 18.194], [7.001, 0.274, 14.623], [7.583, 0.268, 20.365], [7.185, 1.541, 16.104], [7.582, 7.262, 20.364], [4.73, 9.011, 22.369], [3.583, 0.26, 21.943], [9.705, 8.562, 14.904], [6.169, 5.511, 20.848], [3.635, 9.108, 18.513], [3.584, 7.26, 21.947], [7.54, 9.016, 22.318], [6.701, 8.918, 18.637], [2.333, 3.764, 20.359], [1.284, 7.349, 16.799], [8.834, 7.262, 21.948], [9.983, 2.011, 22.369], [10.304, 0.262, 20.554], [5.526, 0.157, 17.182], [0.857, 9.209, 18.714], [4.73, 2.01, 22.372], [4.331, 3.897, 17.838], [2.941, 5.434, 16.101], [2.322, 0.152, 18.274], [7.54, 5.513, 22.32], [9.083, -0.135, 17.092], [8.759, 0.101, 13.625], [2.332, 7.262, 20.363], [0.92, 9.012, 20.844], [8.835, 0.262, 21.948], [1.467, 3.259, 16.473], [8.013, 7.441, 15.227], [9.42, 4.152, 14.728], [9.784, 9.423, 13.653], [4.037, 0.847, 10.304], [4.39, 7.657, 14.346], [6.56, 3.992, 16.686], [5.002, 0.747, 14.477], [1.167, 0.218, 16.553], [1.112, 1.932, 18.705], [3.78, 8.035, 15.726], [1.817, 4.531, 15.6], [3.274, 7.63, 18.991], [2.793, 6.958, 16.524], [9.598, 1.398, 13.583], [4.602, 3.689, 15.119], [3.465, 1.659, 17.624]]}, "run_times": ["melt and quench of 2 cells with the learned potential PET-MAD, 64 runs (161 atoms): 1,920 to 4,810 s each on 4 vCPUs (AMD EPYC, Intel Xeon).", "r²SCAN relaxation, 128 runs (161 atoms): 111 to 1,269 s each on 16 vCPUs (AMD EPYC, Intel Xeon).", "HSE06 single point, 4 runs (161 atoms): 605 to 812 s each on 16 vCPUs (AMD EPYC, Intel Xeon)."]}